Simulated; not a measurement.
{"fragment": "C", "formula": "C", "covered_by": "F*, 12 in the cell, or 10.7 a nm²", "face": "Mo(110)", "about": "Part of a network of reactions for the thermal atomic layer deposition of Mo on itself. The slab was cut from the crystal at rev-vdW-DF2's lattice (a = 3.149 Å), and is 6.7 Å thick, with its lowest 50% of atoms held. In rev-vdW-DF2's tests of this slab with Cl, CO and an adatom, a finer k-mesh than the energies' moved an energy of adsorption by up to 0.03 eV (1.5%), a wider cell (where the site was the same) by 0.02 eV (0.8%), and more held layers by 0.02 eV (0.9%), where the percentages are of those energies' mean size. ", "method": "Plane-wave PAW DFT in our DFT code. rev-vdW-DF2 made the structures and vibrations, from starts that learned potentials proposed, and r²SCAN+rVV10, optB88-vdW and RPBE are single points on those structures. optB88-vdW is close kin to rev-vdW-DF2, so their agreement shows little. RPBE has no dispersion, so it binds large fragments too weakly, to the slab and to each other. A star marks what is adsorbed. Energies are electronic, with no zero-point energy unless they say so. PET-MAD ran with D3 dispersion. The slab is Mo64, with its lowest 32 atoms held, in a cell of 1.12 nm² by 22.5 Å, with a dipole correction. Its k-mesh is 2×2 shifted for structures and 3×3 for energies, which are extrapolated from a Gaussian smearing of 0.2 eV. Each energy had a search for lower electronic states. rev-vdW-DF2's also tested for a magnet, and the other methods have spin only where it found one. In a bond or a structure the slab's atoms are marked (s) and the layer's (l), and z is from the slab's highest atom under the layer alone. Atoms count as bonded within 1.22 times the sum of their covalent radii plus 0.1 Å, and hollows of different stacking aren't told apart. Wavenumbers are with the slab held still, so by the reduced mass the stretch of a bond to one of its atoms is too low, by up to about half where that atom is much the lighter. The layer is held still too, so the stretch of a heavy atom's bond to one of its light atoms can be several times too low. The layer's copies are spectators, and whatever the equation names is added to them. Every structure has that same count, which stay whole on the slab but are arranged anew, and its energy is taken against the layer alone, as its own search arranged it, which needn't be the lowest way. What is added can squeeze the spectators into the rest of a small cell, which can cost more than on a wide face at this coverage. Only a metal atom that is added, bare or in a complex, may bond to spectators, and not if one of its ligands is their like. Any other bond to one counts as another species, and so as another step. Whether such a layer would form, or last at a process's temperature, isn't tested here.", "the_layer_alone_in_rev-vdW-DF2": {"copies_by_their_bonds": {"F to 3 Mo": 8, "F to 2 Mo": 4}}, "known_errors": ["Against 9 binding energies of H, O and small molecules on Ru, Rh and Ir, derived from measurements, the mean absolute error was 0.33 eV (29% of the mean size) in rev-vdW-DF2, 0.49 (43%) in r²SCAN+rVV10, 0.33 (29%) in optB88-vdW and 0.29 (25%) in RPBE. In rev-vdW-DF2, all of them were too strong. RPBE's error is mostly that of NH₃ and two alkanes, which it binds too weakly or not at all. In rev-vdW-DF2, 7 differences between them of over 0.2 eV (0.61 on average) were 25% off, and 100% had the right sign. So rev-vdW-DF2 missed our pass mark (0.2 eV and 25%, with differences under 50% off and 85% right in sign). Trends between faces are barely tested. No measured case had a halogen, a precursor or a large ligand, or was on Mo or a compound.", "That check is of clean faces. Among spectators only two values were checked, water's binding among O on Ru and CO's barrier to burning among O on Rh (with 0.44 of a layer, against the measured 0.5), and the mean absolute error was 0.18 eV (20% of the mean size) in rev-vdW-DF2, 0.33 (37%) in r²SCAN+rVV10, 0.18 (21%) in optB88-vdW and 0.27 (30%) in RPBE. These are too few for a pass.", "A lower arrangement may exist. A fragment that is no step's reactant has seldom had such a start.", "Of 161 random states and tops on covered faces, a search twice as long from another seed found one lower by over 0.1 eV for 29 (18%), by 1.12 eV at most, and only a higher one for 25. It found one for 1 of the 2 that had none.", "In 14 random cases with no spin in the narrower cells, VASP's r²SCAN+rVV10 gave the saddles' heights over their two ends within 0.008 eV of this program's on average (1.0% of their mean size), and 0.04 eV at worst."], "search": "The learned potential PET-MAD relaxed 72 starts, and then 32 changes to the lowest. Some were set aside, as a spectator rose out of contact with the slab (4 starts). Another learned potential relaxed the lowest again. DFT relaxed 5 of the proposed structures.", "reaction": "CH4(g) → C* + 2 H2(g)", "its_energy_eV": {"covered": {"rev-vdW-DF2": 0.98, "r²SCAN+rVV10": 1.06, "optB88-vdW": 1.09, "RPBE": 1.43, "range": "0.45 eV, 39% of their mean size (0.11 eV without RPBE)", "signs": "agree"}, "clean": {"rev-vdW-DF2": 0.87, "r²SCAN+rVV10": 0.94, "optB88-vdW": 0.92, "RPBE": 1.28}}, "rise_from_the_clean_face_eV": {"rev-vdW-DF2": 0.11, "r²SCAN+rVV10": 0.12, "optB88-vdW": 0.17, "RPBE": 0.15, "range": "0.06 eV, 44% of their mean size (0.06 eV without RPBE)", "signs": "agree"}, "in_rev-vdW-DF2": {"bonded": "C to 5 Mo", "bonded_on_the_clean_face": "C to 5 Mo", "bonds_to_the_slab_Å": {"C1–Mo(s)": [1.96, 1.98, 2.11, 2.13, 2.24]}, "bader_charge_e": -1.35, "work_function_eV": {"the_layer_alone": 5.59, "with_it": 5.62}, "wavenumbers_cm-1": "354 572 808", "to_the_nearest_spectators_Å": ["C1–F(l) 3.10", "C1–F(l) 3.30", "C1–F(l) 3.80"], "structure_Å": "C1 0.00 0.00 0.04; Mo(s) -0.05 0.01 -2.21; Mo(s) -1.72 1.19 -0.23; Mo(s) -1.13 -1.61 0.13; Mo(s) 1.18 1.55 0.22; Mo(s) 1.71 -1.24 -0.25; F(l) -0.09 -2.67 1.61; F(l) 2.65 1.14 1.65; F(l) 1.30 3.25 1.52"}, "run_times": ["a search for a fragment's layers with the learned potential PET-MAD (90 atoms): 5,253 s on 16 vCPUs (AMD EPYC).", "anneals by molecular dynamics, and relaxations with a learned potential, and not DFT (76 atoms): 202 s on one shared H100.", "relaxations with a learned potential, and not DFT, 2 runs (76 to 77 atoms): 2 to 3 s each on one shared H100.", "rev-vdW-DF2 relaxation of a slab in our DFT code, 10 runs (76 to 77 atoms): 44 to 503 s each on 16 vCPUs (AMD EPYC, Intel Xeon).", "rev-vdW-DF2 single point on a slab in our DFT code, with a search for lower electronic states, 3 runs (76 to 77 atoms): 23 to 680 s each on 16 vCPUs (AMD EPYC, Intel Xeon).", "a search for a fragment's poses with the learned potential PET-MAD (65 atoms): 50 s on 16 vCPUs (AMD EPYC).", "a search for a fragment's poses among spectators with the learned potential PET-MAD (77 atoms): 277 s on 16 vCPUs (Intel Xeon).", "r²SCAN+rVV10 single point on a slab in our DFT code, with a search for lower electronic states, 2 runs (76 to 77 atoms): 183 to 325 s each on 16 vCPUs (AMD EPYC, Intel Xeon).", "optB88-vdW single point on a slab in our DFT code, with a search for lower electronic states, 2 runs (76 to 77 atoms): 45 to 116 s each on 16 vCPUs (AMD EPYC, Intel Xeon).", "RPBE single point on a slab in our DFT code, with a search for lower electronic states, 2 runs (76 to 77 atoms): 31 to 122 s each on 16 vCPUs (AMD EPYC, Intel Xeon).", "rev-vdW-DF2 force constants of an adsorbate by finite differences in our DFT code (77 atoms): 378 s on 16 vCPUs (Intel Xeon)."]}